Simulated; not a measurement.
{"formula": "Co3In2S2", "space_group": "R-3m", "property": "Raman spectrum", "method": {"name": "harmonic modes at Γ, from force constants by displacements in r²SCAN", "program": "The DFT code, with our own scripts for the modes and their symmetries", "known_error": "In our tests on 8 metals, half of 23 measured Raman lines were met within 2.1%, but three were 13 to 15% off."}, "notes": ["Only a few kinds of bond are examined in naming a mode's motion, so it may also stretch others.", "The lines' areas aren't calculated.", "The magnetic order has less symmetry than the atoms, and the modes are averaged over its domains, so any splitting that it causes is left out.", "Scattering by magnons is left out.", "The k-points can move a metal's low modes far: in our tests a denser mesh raised one by half in one metal, and made a large imaginary one real in another.", "The remaining notes are on the crystal's structure and ground state.", "r²SCAN can give a metal moments that are too large, or that the real one lacks, and can choose the wrong order.", "r²SCAN puts the magnetic metals Cr, Fe and Co too low in energy beside many of their compounds, so this crystal's energy above the hull may be too high."], "caution": "Some of these results are doubtful; see the notes after them.", "values": {"lines_allowed_by_symmetry": 2, "strongest_line_cm-1": null, "strongest_line_percent_of_area": null, "strongest_line_efficiency_1e-9_per_cm_per_sr": null, "total_efficiency_1e-9_per_cm_per_sr": null, "lines": [{"frequency_cm-1": 303, "symmetry": "Eg", "kinetic_energy_and_motion": "S 100%"}, {"frequency_cm-1": 403, "symmetry": "A1g", "kinetic_energy_and_motion": "S 100%; stretches Co–S"}], "optical_modes_by_where_symmetry_allows_them": {"Raman": "A1g + Eg", "infrared": "4A2u + 5Eu", "neither Raman nor infrared": "A1u"}}, "structure": {"cell": {"a": 5.302, "c": 13.696}, "sites": [["Co", "9d", 0.5, 0, 0.5], ["In", "3a", 0, 0, 0], ["In", "3b", 0, 0, 0.5], ["S", "6c", 0, 0, 0.2779]], "relaxed_in": "r²SCAN", "starting_structure": "a measured one from the Crystallography Open Database"}, "ground_state": {"method": "r²SCAN", "program": "dft", "energy_above_hull_meV_per_atom": 74, "magnetic_order": "antiferromagnetic"}, "notes_on_the_results": {"notes": ["In r²SCAN the crystal has no gap, so any laser would be in resonance.", "A separate calculation of its harmonic spectrum, by frozen waves, found no imaginary mode at its own wavevectors.", "The remaining notes are on the crystal's structure and ground state.", "In its magnetic order, a distortion strains the crystal by up to 0.6% and shifts atoms by up to 0.03 Å, which is averaged out in the structure that is given.", "The ground state's bands, in r²SCAN, touch or overlap only slightly, and that functional can close a real gap."]}, "run_times": {"this_property": ["r²SCAN finite-difference Γ-point phonons with their ground state (14 atoms, 400 k-points, spin-polarised): 47 min on 16 vCPUs (AMD EPYC)."]}}